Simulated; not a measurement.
{"series": "Responses to fields and strains: AlN with 8 In on cation sites, in a cell of 48 formula units, as a film", "what_changes": "the strain", "about": "These values are gathered from the members' own records, and the series may have further members that aren't given here. A pair of members is compared in the methods that have both. The methods disagree on it if two put it in opposite orders, each by more than any stated margin, and it's otherwise too close to tell if one is within that margin. Signs are counted likewise. A percentage is null where the mean size is within the margin. Agreement between methods doesn't show that they're right.", "quantities": [{"quantity": "the wurtzite phase's static permittivity along c", "methods_and_checks": ["DFT, for one domain at 0 K, from structures that the learned potential PET-MAD proposed. Each functional has its own relaxations. Against measurements, the static permittivity of stress-free cells in r²SCAN+rVV10 had errors of −35 to +15% (9 values) in AlN and its alloys."], "members": [{"member": "-3%", "r²SCAN+rVV10": 9.27, "r²SCAN": 9.32, "PBEsol": 9.87, "LDA": 9.58}, {"member": "-2%", "r²SCAN+rVV10": 9.42, "r²SCAN": 9.47, "PBEsol": 10.03, "LDA": 9.73}, {"member": "-1%", "r²SCAN+rVV10": 9.59, "r²SCAN": 9.64, "PBEsol": 10.22, "LDA": 9.91}, {"member": "0%", "r²SCAN+rVV10": 9.78, "r²SCAN": 9.82, "PBEsol": 10.43, "LDA": 10.12}, {"member": "1%", "r²SCAN+rVV10": 9.98, "r²SCAN": 10.02, "PBEsol": 10.67, "LDA": 10.34}, {"member": "2%", "r²SCAN+rVV10": 10.21, "r²SCAN": 10.23, "PBEsol": 10.93, "LDA": 10.6}, {"member": "3%", "r²SCAN+rVV10": 10.46, "r²SCAN": 10.47, "PBEsol": 11.24, "LDA": 10.89}], "agreement": {"margin": 0.05, "all methods": {"on_each_member's_sign": {"agree": 7, "disagree": 0}, "on_each_pair's_order": {"agree": 21, "disagree": 0}}, "r²SCAN against r²SCAN+rVV10": {"on_each_member's_sign": {"agree": 7, "disagree": 0}, "on_each_pair's_order": {"agree": 21, "disagree": 0}, "mean_difference": 0.0371, "mean_absolute_difference_as_percent_of_the_mean_size": 0.4, "mean_absolute_difference_in_changes_between_members_as_percent_of_their_mean_size": 3.4}, "PBEsol against r²SCAN+rVV10": {"on_each_member's_sign": {"agree": 7, "disagree": 0}, "on_each_pair's_order": {"agree": 21, "disagree": 0}, "mean_difference": 0.669, "mean_absolute_difference_as_percent_of_the_mean_size": 6.8, "mean_absolute_difference_in_changes_between_members_as_percent_of_their_mean_size": 14.8}, "LDA against r²SCAN+rVV10": {"on_each_member's_sign": {"agree": 7, "disagree": 0}, "on_each_pair's_order": {"agree": 21, "disagree": 0}, "mean_difference": 0.351, "mean_absolute_difference_as_percent_of_the_mean_size": 3.6, "mean_absolute_difference_in_changes_between_members_as_percent_of_their_mean_size": 10.1}}}, {"quantity": "the wurtzite phase's e33, in C/m²", "methods_and_checks": ["DFT, for one domain at 0 K, from structures that the learned potential PET-MAD proposed. Each functional has its own relaxations. Against measurements, the constants e of stress-free cells in r²SCAN+rVV10 had errors of −13 to +24% (14 values) in AlN and its alloys."], "members": [{"member": "-3%", "r²SCAN+rVV10": 0.91, "r²SCAN": 0.87, "PBEsol": 0.93, "LDA": 0.99}, {"member": "-2%", "r²SCAN+rVV10": 1.05, "r²SCAN": 1.01, "PBEsol": 1.08, "LDA": 1.13}, {"member": "-1%", "r²SCAN+rVV10": 1.21, "r²SCAN": 1.16, "PBEsol": 1.23, "LDA": 1.29}, {"member": "0%", "r²SCAN+rVV10": 1.37, "r²SCAN": 1.32, "PBEsol": 1.4, "LDA": 1.45}, {"member": "1%", "r²SCAN+rVV10": 1.55, "r²SCAN": 1.5, "PBEsol": 1.58, "LDA": 1.64}, {"member": "2%", "r²SCAN+rVV10": 1.74, "r²SCAN": 1.69, "PBEsol": 1.78, "LDA": 1.84}, {"member": "3%", "r²SCAN+rVV10": 1.95, "r²SCAN": 1.89, "PBEsol": 2.0, "LDA": 2.06}], "agreement": {"margin": 0.015, "all methods": {"on_each_member's_sign": {"agree": 7, "disagree": 0}, "on_each_pair's_order": {"agree": 21, "disagree": 0}}, "r²SCAN against r²SCAN+rVV10": {"on_each_member's_sign": {"agree": 7, "disagree": 0}, "on_each_pair's_order": {"agree": 21, "disagree": 0}, "mean_difference": -0.0486, "mean_absolute_difference_as_percent_of_the_mean_size": 3.5, "mean_absolute_difference_in_changes_between_members_as_percent_of_their_mean_size": 1.7}, "PBEsol against r²SCAN+rVV10": {"on_each_member's_sign": {"agree": 7, "disagree": 0}, "on_each_pair's_order": {"agree": 21, "disagree": 0}, "mean_difference": 0.0314, "mean_absolute_difference_as_percent_of_the_mean_size": 2.2, "mean_absolute_difference_in_changes_between_members_as_percent_of_their_mean_size": 2.7}, "LDA against r²SCAN+rVV10": {"on_each_member's_sign": {"agree": 7, "disagree": 0}, "on_each_pair's_order": {"agree": 21, "disagree": 0}, "mean_difference": 0.0886, "mean_absolute_difference_as_percent_of_the_mean_size": 6.3, "mean_absolute_difference_in_changes_between_members_as_percent_of_their_mean_size": 2.9}}}, {"quantity": "the wurtzite phase's d33 with its plane clamped, in pm/V", "methods_and_checks": ["DFT, for one domain at 0 K, from structures that the learned potential PET-MAD proposed. Each functional has its own relaxations. Against measurements, the constants d of stress-free cells in r²SCAN+rVV10 had errors of −22 to +28% (9 values) in AlN and its alloys."], "members": [{"member": "-3%", "r²SCAN+rVV10": 2.08, "r²SCAN": 1.99, "PBEsol": 2.26, "LDA": 2.27}, {"member": "-2%", "r²SCAN+rVV10": 2.56, "r²SCAN": 2.47, "PBEsol": 2.78, "LDA": 2.78}, {"member": "-1%", "r²SCAN+rVV10": 3.12, "r²SCAN": 3.02, "PBEsol": 3.4, "LDA": 3.38}, {"member": "0%", "r²SCAN+rVV10": 3.8, "r²SCAN": 3.68, "PBEsol": 4.15, "LDA": 4.1}, {"member": "1%", "r²SCAN+rVV10": 4.61, "r²SCAN": 4.47, "PBEsol": 5.05, "LDA": 4.97}, {"member": "2%", "r²SCAN+rVV10": 5.6, "r²SCAN": 5.44, "PBEsol": 6.18, "LDA": 6.07}, {"member": "3%", "r²SCAN+rVV10": 6.86, "r²SCAN": 6.65, "PBEsol": 7.62, "LDA": 7.47}], "agreement": {"margin": 0.05, "all methods": {"on_each_member's_sign": {"agree": 7, "disagree": 0}, "on_each_pair's_order": {"agree": 21, "disagree": 0}}, "r²SCAN against r²SCAN+rVV10": {"on_each_member's_sign": {"agree": 7, "disagree": 0}, "on_each_pair's_order": {"agree": 21, "disagree": 0}, "mean_difference": -0.13, "mean_absolute_difference_as_percent_of_the_mean_size": 3.2, "mean_absolute_difference_in_changes_between_members_as_percent_of_their_mean_size": 2.5}, "PBEsol against r²SCAN+rVV10": {"on_each_member's_sign": {"agree": 7, "disagree": 0}, "on_each_pair's_order": {"agree": 21, "disagree": 0}, "mean_difference": 0.401, "mean_absolute_difference_as_percent_of_the_mean_size": 9.8, "mean_absolute_difference_in_changes_between_members_as_percent_of_their_mean_size": 12.0}, "LDA against r²SCAN+rVV10": {"on_each_member's_sign": {"agree": 7, "disagree": 0}, "on_each_pair's_order": {"agree": 21, "disagree": 0}, "mean_difference": 0.344, "mean_absolute_difference_as_percent_of_the_mean_size": 8.4, "mean_absolute_difference_in_changes_between_members_as_percent_of_their_mean_size": 8.5}}}, {"quantity": "the wurtzite phase's thickness coupling kt², in %", "methods_and_checks": ["DFT, for one domain at 0 K, from structures that the learned potential PET-MAD proposed. Each functional has its own relaxations. Against measurements, the coupling of stress-free cells in r²SCAN+rVV10 had errors of −4 to +94% (7 values) in AlN and its alloys."], "members": [{"member": "-3%", "r²SCAN+rVV10": 2.3, "r²SCAN": 2.1, "PBEsol": 2.4, "LDA": 2.6}, {"member": "-2%", "r²SCAN+rVV10": 3.1, "r²SCAN": 2.9, "PBEsol": 3.3, "LDA": 3.5}, {"member": "-1%", "r²SCAN+rVV10": 4.2, "r²SCAN": 3.9, "PBEsol": 4.4, "LDA": 4.7}, {"member": "0%", "r²SCAN+rVV10": 5.7, "r²SCAN": 5.3, "PBEsol": 5.9, "LDA": 6.2}, {"member": "1%", "r²SCAN+rVV10": 7.5, "r²SCAN": 7.0, "PBEsol": 7.8, "LDA": 8.2}, {"member": "2%", "r²SCAN+rVV10": 9.7, "r²SCAN": 9.2, "PBEsol": 10.2, "LDA": 10.6}, {"member": "3%", "r²SCAN+rVV10": 12.6, "r²SCAN": 11.9, "PBEsol": 13.3, "LDA": 13.8}], "agreement": {"margin": 0.15, "all methods": {"on_each_member's_sign": {"agree": 7, "disagree": 0}, "on_each_pair's_order": {"agree": 21, "disagree": 0}}, "r²SCAN against r²SCAN+rVV10": {"on_each_member's_sign": {"agree": 7, "disagree": 0}, "on_each_pair's_order": {"agree": 21, "disagree": 0}, "mean_difference": -0.4, "mean_absolute_difference_as_percent_of_the_mean_size": 6.2, "mean_absolute_difference_in_changes_between_members_as_percent_of_their_mean_size": 4.9}, "PBEsol against r²SCAN+rVV10": {"on_each_member's_sign": {"agree": 7, "disagree": 0}, "on_each_pair's_order": {"agree": 21, "disagree": 0}, "mean_difference": 0.314, "mean_absolute_difference_as_percent_of_the_mean_size": 4.9, "mean_absolute_difference_in_changes_between_members_as_percent_of_their_mean_size": 5.3}, "LDA against r²SCAN+rVV10": {"on_each_member's_sign": {"agree": 7, "disagree": 0}, "on_each_pair's_order": {"agree": 21, "disagree": 0}, "mean_difference": 0.643, "mean_absolute_difference_as_percent_of_the_mean_size": 10.0, "mean_absolute_difference_in_changes_between_members_as_percent_of_their_mean_size": 8.2}}}, {"quantity": "the wurtzite phase's C33, in GPa", "methods_and_checks": ["DFT, for one domain at 0 K, from structures that the learned potential PET-MAD proposed. Each functional has its own relaxations. Against measurements, the stiffness of stress-free cells in r²SCAN+rVV10 had errors of −16 to +14% (19 values) in AlN and its alloys."], "members": [{"member": "-3%", "r²SCAN+rVV10": 438.0, "r²SCAN": 435.0, "PBEsol": 412.0, "LDA": 434.0}, {"member": "-2%", "r²SCAN+rVV10": 412.0, "r²SCAN": 409.0, "PBEsol": 387.0, "LDA": 407.0}, {"member": "-1%", "r²SCAN+rVV10": 386.0, "r²SCAN": 384.0, "PBEsol": 362.0, "LDA": 381.0}, {"member": "0%", "r²SCAN+rVV10": 361.0, "r²SCAN": 359.0, "PBEsol": 337.0, "LDA": 355.0}, {"member": "1%", "r²SCAN+rVV10": 336.0, "r²SCAN": 335.0, "PBEsol": 313.0, "LDA": 329.0}, {"member": "2%", "r²SCAN+rVV10": 310.0, "r²SCAN": 310.0, "PBEsol": 288.0, "LDA": 302.0}, {"member": "3%", "r²SCAN+rVV10": 284.0, "r²SCAN": 284.0, "PBEsol": 262.0, "LDA": 275.0}], "agreement": {"margin": 1.5, "all methods": {"on_each_member's_sign": {"agree": 7, "disagree": 0}, "on_each_pair's_order": {"agree": 21, "disagree": 0}}, "r²SCAN against r²SCAN+rVV10": {"on_each_member's_sign": {"agree": 7, "disagree": 0}, "on_each_pair's_order": {"agree": 21, "disagree": 0}, "mean_difference": -1.57, "mean_absolute_difference_as_percent_of_the_mean_size": 0.4, "mean_absolute_difference_in_changes_between_members_as_percent_of_their_mean_size": 2.2}, "PBEsol against r²SCAN+rVV10": {"on_each_member's_sign": {"agree": 7, "disagree": 0}, "on_each_pair's_order": {"agree": 21, "disagree": 0}, "mean_difference": -23.7, "mean_absolute_difference_as_percent_of_the_mean_size": 6.6, "mean_absolute_difference_in_changes_between_members_as_percent_of_their_mean_size": 2.7}, "LDA against r²SCAN+rVV10": {"on_each_member's_sign": {"agree": 7, "disagree": 0}, "on_each_pair's_order": {"agree": 21, "disagree": 0}, "mean_difference": -6.29, "mean_absolute_difference_as_percent_of_the_mean_size": 1.7, "mean_absolute_difference_in_changes_between_members_as_percent_of_their_mean_size": 3.2}}}]}